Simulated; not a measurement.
{"material": "amorphous Hf₆₇Lu₁₈Ta₉La₆ oxide", "family": "amorphous high-κ oxides", "design": {"base": "Hf", "second": "La", "second_percent": 6, "third": "Ta", "third_percent": 9, "fourth": "Lu", "fourth_percent": 18, "nitrogen": 0}, "nominal_atomic_percent": {"Hf": 22.91, "La": 2.05, "Lu": 6.15, "O": 65.81, "Ta": 3.08}, "method": "One cell of this glass, which learned potentials quenched from the melt and DFT then relaxed. One cell's values scatter about the glass's. Springs kept the hot anions from pairing. So fast a quench leaves more disorder than a real glass has, and the composition may really crystallise or unmix. VASP then calculated the cells in r²SCAN+rVV10 at one k-point, without spin. A cell counts as relaxed if no force is over 0.15 eV/Å. A learned potential proposes how the ions follow a strain or a field, and directions in which it slides are pinned. That can leave one cell's modulus a fifth too high. The moduli are Voigt's averages, an upper bound. Neighbours are counted within 1.32 times the cation's usual distance to its three nearest anions, and their means are over the cations. The mean bond length averages each kind of bond's median. The formation energy is from the elements' crystals and molecules, whose runs had their own cutoff and k-meshes, with no correction. The electrons' responses are plain r²SCAN's. The spectrum is of independent electrons on a finer mesh, with the empty bands raised by HSE06's shift. Tauc's line is fitted where α is 30,000 to 200,000 per cm, and no gap is given where it ends well below the cells' lowest transitions. The index is at 633 nm, from ε∞ in a finite field, with that spectrum's dispersion.", "check_against_measurements": {"summary": "Against measurements on dense films and bulk glasses of oxides and oxynitrides, this method's mean error, and its root-mean-square error in a change, were: density 1% low and 5% (45 cases); Young's modulus 18% low and 21% (29 cases); index 1% high and 3% (34 cases); dielectric constant κ 3% low and 37% (76 cases); Tauc gap 13% low and 23% (31 cases, and 1 with no value). Over amorphous materials of all sorts, they were 1% high and 2% for 50 bond lengths, and 1% high and 13% for 53 coordination numbers. No formation energy or thermal conductivity was compared.", "properties": {"density": {"bar": "met", "least_change_taken_as_resolved": "12%"}, "Young's modulus": {"bar": "missed, with an error in a change of 21% (23% among films), against a bar of 11% and 64% for predicting no change", "least_change_taken_as_resolved": "26%"}, "refractive index": {"bar": "missed, with an error in a change of 4.1% among films, against a bar of 3.5% and 19% for predicting no change", "least_change_taken_as_resolved": "7%"}, "dielectric constant κ": {"bar": "missed, with an error in a change of 37% (45% among films), against a bar of 15% and 90% for predicting no change", "least_change_taken_as_resolved": "57%"}, "Tauc gap": {"bar": "missed, with an error in a change of 23%, against a bar of 9% and 39% for predicting no change", "least_change_taken_as_resolved": "26%"}, "mean bond length": {"bar": "missed, with an error in a change of 2.7% among films, against a bar of 2% and 22% for predicting no change", "least_change_taken_as_resolved": "4%"}, "mean coordination number": {"bar": "missed, with an error in a change of 13% (15% among films), against a bar of 10% and 69% for predicting no change", "least_change_taken_as_resolved": "17%"}}}, "atoms_in_the_cell": {"Hf": 23, "La": 2, "Lu": 7, "O": 67, "Ta": 3}, "density_g_per_cm3": 8.946, "youngs_modulus_gpa": 111.582, "mean_coordination": 6.343, "mean_bond_length_angstrom": 2.151, "formation_energy_ev_per_atom": -3.672, "static_dielectric_constant": 18.063, "refractive_index": 2.053, "tauc_gap_ev": 5.378, "bulk_modulus_gpa": 107.61, "shear_modulus_gpa": 42.037, "electronic_dielectric_constant": 4.095, "hse06_gap_between_levels_at_gamma_ev": 4.966, "failures": [], "structure_from_the_learned_potential": {"cubic_cell_side_angstrom": 11.07, "positions_angstrom": {"Hf": [[9.267, 9.593, 0.864], [5.263, 5.395, 3.024], [5.783, 5.742, 6.896], [3.307, 3.601, 7.374], [5.779, 11.037, 4.673], [0.705, 7.684, 10.64], [1.746, 0.021, 5.938], [3.389, 9.4, 10.549], [3.6, 8.241, 5.051], [8.686, 3.329, 2.519], [3.188, 2.503, 4.301], [5.518, 2.282, 2.009], [7.427, 4.323, 9.989], [9.879, 0.356, 4.288], [7.925, 1.138, 7.663], [8.116, 6.16, 4.381], [3.089, 1.475, 10.476], [2.921, 7.181, 1.853], [3.46, 10.492, 2.649], [3.796, 4.75, 10.572], [8.143, 9.049, 5.788], [6.4, 8.927, 2.332], [7.044, 0.744, 10.805]], "La": [[10.368, 3.244, 6.305], [8.962, 6.949, 8.45]], "Lu": [[2.78, 7.462, 7.931], [10.548, 10.367, 8.657], [1.29, 2.793, 1.663], [6.832, 3.076, 5.298], [0.118, 8.429, 3.465], [10.127, 2.13, 10.541], [5.022, 10.084, 7.896]], "O": [[10.285, 2.396, 1.738], [7.437, 9.933, 3.87], [10.503, 7.781, 1.365], [7.441, 1.958, 1.404], [3.165, 3.209, 0.639], [2.499, 1.327, 2.793], [7.848, 6.379, 10.503], [1.248, 3.923, 7.831], [5.331, 1.985, 4.147], [1.569, 3.737, 3.594], [4.461, 8.45, 9.128], [8.077, 7.957, 1.431], [5.695, 4.243, 10.779], [4.458, 8.713, 1.341], [6.619, 6.998, 3.186], [0.31, 9.982, 4.962], [6.319, 1.07, 6.319], [9.3, 7.847, 4.494], [6.69, 3.952, 2.672], [6.223, 5.223, 4.977], [1.253, 6.486, 2.943], [3.022, 4.47, 5.502], [3.567, 3.006, 9.247], [2.783, 1.956, 6.271], [8.754, 4.267, 0.492], [4.551, 7.231, 6.521], [10.425, 6.119, 10.578], [5.262, 3.788, 6.87], [3.123, 9.471, 6.611], [1.126, 11.045, 7.69], [0.042, 5.284, 5.429], [5.385, 0.172, 2.527], [10.123, 10.23, 2.574], [8.53, 1.826, 3.953], [8.841, 11.044, 5.993], [3.71, 5.49, 8.511], [7.097, 5.416, 8.327], [1.793, 8.875, 9.393], [1.975, 7.119, 5.688], [0.274, 1.457, 5.069], [2.251, 6.222, 11.039], [3.711, 11.013, 9.305], [2.377, 8.883, 3.394], [7.798, 2.326, 9.64], [9.237, 0.196, 10.774], [5.206, 1.461, 0.142], [3.153, 10.98, 0.746], [4.179, 3.708, 2.956], [6.758, 11.02, 8.923], [9.848, 1.264, 8.353], [4.42, 5.912, 1.249], [0.758, 6.665, 8.642], [1.107, 1.365, 10.772], [1.911, 8.651, 0.86], [4.943, 9.186, 3.846], [10.097, 8.817, 10.16], [9.125, 5.534, 2.611], [0.606, 3.83, 10.757], [7.233, 10.118, 0.85], [8.673, 4.242, 4.634], [7.609, 7.004, 6.287], [6.246, 9.56, 6.197], [3.727, 6.549, 3.728], [9.195, 9.018, 7.537], [3.61, 0.126, 4.68], [9.759, 4.442, 8.653], [8.166, 2.92, 6.914]], "Ta": [[1.636, 5.499, 4.586], [9.085, 6.346, 0.891], [0.392, 4.845, 9.238]]}}, "structure_relaxed_by_dft": {"cubic_cell_side_angstrom": 11.027, "positions_angstrom": {"Hf": [[9.268, 9.568, 0.962], [5.168, 5.337, 3.141], [5.665, 5.705, 6.93], [3.276, 3.616, 7.339], [5.566, 11.003, 4.442], [0.717, 7.691, 10.569], [1.874, 0.025, 6.105], [3.553, 9.274, 10.391], [3.694, 8.343, 4.966], [8.593, 3.264, 2.608], [3.046, 2.471, 4.313], [5.346, 2.391, 1.922], [7.495, 4.406, 9.898], [10.103, 0.274, 4.327], [8.194, 0.532, 7.555], [8.007, 6.074, 4.39], [3.28, 1.419, 10.333], [2.917, 7.15, 1.804], [3.208, 10.501, 2.522], [3.793, 4.746, 10.512], [7.697, 8.968, 5.513], [6.307, 8.775, 2.144], [7.155, 0.825, 10.849]], "La": [[10.29, 3.246, 6.181], [8.656, 7.329, 8.456]], "Lu": [[2.728, 7.478, 7.769], [0.317, 10.795, 9.48], [1.354, 2.879, 1.597], [6.745, 2.89, 5.561], [0.164, 8.277, 3.658], [9.994, 2.382, 10.583], [5.354, 9.987, 7.789]], "O": [[10.285, 2.586, 1.738], [7.212, 9.904, 3.697], [10.519, 7.757, 1.364], [7.346, 1.914, 1.614], [3.404, 3.081, 0.7], [2.319, 1.312, 2.753], [7.881, 6.447, 10.47], [1.212, 4.017, 7.677], [5.274, 2.024, 4.211], [1.485, 3.705, 3.61], [4.548, 8.316, 8.929], [8.094, 7.882, 1.51], [5.692, 4.326, 10.55], [4.567, 8.459, 1.021], [6.514, 6.984, 3.25], [0.499, 9.903, 5.075], [6.397, 0.615, 6.231], [9.147, 7.816, 4.544], [6.615, 4.054, 2.537], [6.114, 5.087, 5.023], [1.249, 6.37, 2.828], [3.004, 4.46, 5.471], [3.346, 3.084, 9.236], [2.976, 1.927, 6.289], [8.75, 4.321, 0.526], [4.372, 7.049, 6.345], [10.434, 6.104, 10.546], [5.293, 3.692, 7.009], [3.046, 9.398, 6.629], [1.449, 0.382, 7.911], [11.0, 5.337, 5.306], [5.075, 0.382, 2.402], [10.202, 10.091, 2.681], [8.8, 1.771, 4.015], [8.979, 10.601, 5.83], [3.791, 5.491, 8.412], [7.166, 5.505, 8.234], [1.825, 8.94, 9.324], [1.87, 7.209, 5.523], [0.484, 1.45, 5.175], [2.285, 6.26, 10.898], [3.981, 10.919, 9.208], [2.319, 8.803, 3.285], [7.92, 2.447, 9.878], [9.33, 0.358, 0.102], [5.273, 1.512, 0.037], [3.156, 10.877, 0.589], [4.047, 3.688, 3.029], [6.814, 0.115, 8.992], [9.853, 0.93, 8.561], [4.337, 5.753, 1.302], [0.71, 6.73, 8.559], [1.168, 1.32, 10.717], [1.974, 8.657, 0.788], [4.738, 9.239, 3.42], [10.108, 8.958, 10.12], [9.091, 5.499, 2.691], [0.765, 3.857, 10.621], [7.223, 10.023, 0.791], [8.489, 4.14, 4.731], [7.406, 6.982, 6.197], [5.613, 9.24, 5.708], [3.667, 6.596, 3.713], [7.719, 9.251, 7.568], [3.462, 0.058, 4.617], [9.681, 4.323, 8.698], [8.288, 2.413, 6.922]], "Ta": [[1.631, 5.517, 4.537], [9.115, 6.308, 0.949], [0.36, 4.896, 9.132]]}}, "run_times": ["melt and quench on the learned potential PET-MAD-S 1.6 (with VASP's single points, to correct its pressure), 6 runs (97 to 103 atoms): 4,805 to 10,837 s each on 4 vCPUs (AMD EPYC, Intel Xeon).", "r²SCAN+rVV10 relaxation in VASP, 6 runs (97 to 103 atoms): 922 to 7,619 s each on 16 vCPUs (AMD EPYC, Intel Xeon).", "r²SCAN response to a field in VASP, 4 runs (97 to 102 atoms): 1,913 to 4,032 s each on 16 vCPUs (AMD EPYC, Intel Xeon).", "r²SCAN+rVV10 force constants in VASP, 4 runs (97 to 102 atoms): 1,581 to 2,557 s each on 16 vCPUs (AMD EPYC, Intel Xeon).", "r²SCAN+rVV10 elastic constants in VASP, 6 runs (97 to 103 atoms): 1,265 to 2,853 s each on 16 vCPUs (AMD EPYC, Intel Xeon).", "HSE06 levels in VASP, 4 runs (97 to 102 atoms): 390 to 707 s each on 16 vCPUs (AMD EPYC).", "r²SCAN optical spectrum in VASP, 4 runs (97 to 102 atoms): 797 to 1,792 s each on 16 vCPUs (AMD EPYC, Intel Xeon)."]}